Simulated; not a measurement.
{"formula": "Cu2CdMnS4", "space_group": "I-42m", "property": "orbital make-up of the electronic states", "method": {"name": "r²SCAN, with Löwdin's projections of the states", "program": "our DFT code", "known_error": "In our tests on 61 crystals, our DFT code and VASP agreed within 0.05 eV on a centre and 1 point on a share nine times in ten, but another choice of orbitals often changes a share by 10 to 60% of itself, and typically moves a centre by 0.1 eV, or by 0.3 for an early metal's d and 0.7 for a metal's p."}, "notes": ["Our DFT code projects the states on free atoms' orbitals, made orthogonal by Löwdin's method, and our own script averages over energy, so counts and shares are approximate.", "A shell's centre is the mean energy of the middle 80% of its filled states, over all its element's atoms, and its marks are the means around their 10% and 90% points. Its count includes its share of the bonds, so a formally empty shell has one too.", "In our tests against measurement (in arXiv:1505.05245 and arXiv:2007.11150), r²SCAN put the d states of Zn and Cd 1.6 to 3.2 eV too high.", "Energies are from the Fermi level, and states are counted down to −12 eV, or −17 for Cd 4d and S 3p. A shell may have gaps between its marks, so its centre is a mean and needn't be a level. Weight in a distant band can pull a mark far out, and the centre too.", "Densities of states are of both spins, and are converged to about 5%, except beside narrow peaks and in dips. Those at the Fermi level are averaged over about 0.1 eV, so beside a steep edge they take in its tail.", "The rest of the states lies in shells that aren't named, such as most elements' outer s, or in no orbital, as between the atoms. Most metals' empty p shells aren't projected on, so their neighbours' counts and shares take in part of that weight.", "The remaining notes are on the crystal's structure and ground state.", "Without a U, r²SCAN can turn an insulating sulfide or selenide with moments into a metal, as r²SCAN did GaV₄S₈ in our tests, though most such metals had no gap in HSE06 either.", "r²SCAN can give a metal moments that are too large, or that the real one lacks, and can choose the wrong order."], "caution": "The crystal's structure or ground state is in some doubt; see the notes after the results.", "values": {"filled_shells": {"Cu 3d": {"electrons_per_atom": 9.6, "centre_eV": -2.32, "lower_mark_eV": -4.1, "upper_mark_eV": -0.8}, "Cd 4d": {"electrons_per_atom": 10.0, "centre_eV": -8.34, "lower_mark_eV": -8.4, "upper_mark_eV": -8.0}, "Mn 3d": {"electrons_per_atom": 5.3, "centre_eV": -2.9, "lower_mark_eV": -4.6, "upper_mark_eV": -0.9}, "S 3p": {"electrons_per_atom": 5.0, "centre_eV": -3.36, "lower_mark_eV": -5.1, "upper_mark_eV": -0.7}}, "states_at_the_fermi_level_per_eV_per_atom": 0.36, "mean_states_per_eV_per_atom_in_ranges_from_the_fermi_level": {"−1.5 to 0 eV": 0.86, "−0.3 to 0 eV": 0.39, "0 to 0.3 eV": 0.29, "0 to 1.5 eV": 0.17}, "shares_at_the_fermi_level_percent": {"S 3p": 51, "Cu 3d": 31, "Mn 3d": 12, "the rest": 6}, "states_at_the_fermi_level_per_eV_per_atom_of_its_element": {"Cu 3d": 0.45, "Cd 4d": 0.011, "Mn 3d": 0.34, "S 3p": 0.37}}, "structure": {"cell": {"a": 5.445, "c": 10.659}, "sites": [["Cu", "4d", 0, 0.5, 0.25], ["Cd", "2a", 0, 0, 0], ["Mn", "2b", 0, 0, 0.5], ["S", "8i", 0.2304, 0.2304, 0.3634]], "relaxed_in": "r²SCAN", "starting_structure": "a calculated one from the Alexandria database"}, "ground_state": {"method": "r²SCAN", "program": "our DFT code", "energy_above_hull_meV_per_atom": 38, "magnetic_order": "ferrimagnetic"}, "notes_on_the_results": {"notes": ["Within 1.5 eV of the Fermi level the density of states, per eV and atom and averaged over about 0.1 eV, is highest (1.07) at −0.50 eV. Within 1.5 eV of the Fermi level it is lowest (0.000) at +1.45 eV.", "The remaining notes are on the crystal's structure and ground state.", "The Mn ions lie on a symmetry axis and, by a rough count from the net moment, may have their d level partly filled. Uniform strains that split it led to no clearly lower state, but no run started from a Jahn–Teller distortion that alternates from ion to ion. So r²SCAN could have missed a gap that needs such a distortion, or an order of the orbitals or charges."]}, "run_times": {"this_property": ["Our DFT code, r²SCAN single point with density of states (8 atoms, 8×8×8 k-mesh, 14×14×14 k-mesh for the density of states, spin-polarised): 71 s on 16 vCPUs (Intel Xeon)."]}}